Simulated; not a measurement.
{"formula": "Ga3VO7", "space_group": "R3m", "property": "Seebeck coefficient against doping and temperature", "of": {"carriers": "holes"}, "method": {"name": "Boltzmann equation at a constant relaxation time, on HSE06's bands with spin–orbit coupling, as our own script fitted them to its levels and r²SCAN's", "program": "The DFT code and BoltzTraP2 26.3.1"}, "notes": ["BoltzTraP2 interpolated the bands from 99 k-points that symmetry leaves distinct, and misses further points near the edges by about 5 meV.", "Each mass is that of one parabolic band with as many holes and the same conductivity or Seebeck coefficient.", "The values without an axis are for grains of all orientations side by side.", "While one sign of carrier conducts, the coefficient depends on how the relaxation time changes with energy, and not on its length. The second set of values has scattering in proportion to the density of states, which in doped crystals missed measurements by more, nearly always falling short, and sometimes had the wrong sign.", "Doping only moves the Fermi level in the static crystal's bands, which is crude at 10²¹ per cm³. Phonon drag and polarons are left out, and whether the crystal can be so doped or so heated isn't calculated.", "The remaining notes are on the crystal's structure and ground state.", "In our tests on thirteen oxides of pentavalent V, the gap in r²SCAN was from 13% narrower than the measured one to 30% wider, and more often wider."], "caution": "Some of these results are doubtful; see the notes after them.", "values": {"net_doping_per_cm3": [1e+18, 1e+19, 1e+20, 1e+21], "seebeck_coefficient_microvolt_per_K": {"300 K": [686, 488, 292, 116], "600 K": [776, 578, 380, 191], "900 K": [830, 632, 434, 240]}, "seebeck_coefficient_with_scattering_by_density_of_states_microvolt_per_K": {"300 K": [628, 430, 236, 62], "600 K": [713, 515, 317, 126], "900 K": [768, 570, 372, 178]}, "seebeck_coefficient_by_axis_microvolt_per_K": {"a": {"300 K": [687, 489, 293, 117], "600 K": [779, 580, 383, 194], "900 K": [836, 637, 439, 246]}, "c": {"300 K": [684, 486, 291, 115], "600 K": [772, 573, 376, 185], "900 K": [819, 621, 423, 228]}}, "conductivity_over_relaxation_time_1e18_per_ohm_m_s": {"300 K": [0.013, 0.13, 1.3, 11], "600 K": [0.009, 0.09, 0.89, 7.9], "900 K": [0.0063, 0.063, 0.63, 5.8]}, "conductivity_over_relaxation_time_by_axis_1e18_per_ohm_m_s": {"a": {"300 K": [0.012, 0.12, 1.2, 11], "600 K": [0.0086, 0.086, 0.85, 7.6], "900 K": [0.0062, 0.062, 0.61, 5.7]}, "c": {"300 K": [0.015, 0.15, 1.4, 12], "600 K": [0.0099, 0.099, 0.97, 8.6], "900 K": [0.0067, 0.067, 0.66, 6.0]}}, "fermi_level_below_the_valence_band_top_eV": {"300 K": [-0.14, -0.08, -0.02, 0.06], "600 K": [-0.35, -0.23, -0.11, 0.02], "900 K": [-0.59, -0.41, -0.23, -0.05]}, "conductivity_mass_in_electron_masses": {"300 K": [2.2, 2.2, 2.2, 2.5], "600 K": [3.1, 3.1, 3.2, 3.6], "900 K": [4.5, 4.5, 4.5, 4.9]}, "seebeck_mass_in_electron_masses": {"300 K": [4.4, 4.4, 4.4, 4.3], "600 K": [4.5, 4.5, 4.5, 4.4], "900 K": [4.5, 4.5, 4.5, 4.5]}, "highest_power_factor_over_relaxation_time_1e10_W_per_m_K2_s": {"300 K": 16, "600 K": 29, "900 K": 33}, "doping_at_that_power_factor_per_cm3": {"300 K": 5e+20, "600 K": 1e+21, "900 K": 1e+21}, "seebeck_coefficient_at_that_power_factor_microvolt_per_K": {"300 K": 158, "600 K": 191, "900 K": 240}, "gap_of_these_bands_eV": 4.99}, "structure": {"cell": {"a": 8.074, "c": 6.941}, "sites": [["Ga", "9b", 0.1253, 0.8747, 0], ["V", "3a", 0, 0, 0.594], ["O", "3a", 0, 0, 0.8521], ["O", "9b", 0.2031, 0.7969, 0.774], ["O", "9b", 0.2201, 0.7799, 0.1869]], "relaxed_in": "r²SCAN", "starting_structure": "a calculated one, made by putting other elements into a structure from the Materials Project or the Crystallography Open Database and relaxing it with the learned potential PET-OMat"}, "ground_state": {"method": "r²SCAN", "program": "dft", "energy_above_hull_meV_per_atom": 22, "magnetic_order": "none"}, "notes_on_the_results": {"notes": ["The bands are r²SCAN's, corrected by a fit to HSE06's own levels at 70 k-points. Near the edges the fit misses a point that is left out of it by about 7 meV, on average.", "The bands have a gap of 4.99 eV, against a gap of 3.72 eV in r²SCAN with spin–orbit coupling.", "Within 0.3 eV of their top, the valence bands have maxima at the zone-boundary point k = (0.5, 0, 0.5) (3 valleys), at Γ (one valley, 0.12 eV lower), at a point near k = (0, 0.1, 0.74) (2 valleys, 0.18 eV lower), at a point near k = (0, 0, 0.58) (2 valleys, 0.21 eV lower) and further off at other points. Here k is in the reciprocal axes of the conventional cell. Valleys with a barrier of under 15 meV between them count as one.", "The highest power factor is sought among the dopings of 10¹⁷ to 10²¹ per cm³ that give the coefficient the carriers' own sign, and leave the Fermi level within 0.5 eV of the gap. At 600 and 900 K it is still rising at one of those limits."], "on_the_method": {"known_error": "In our only tests with gaps over 1 eV in r²SCAN, on three oxides and TiCoSb, whose gaps reach 2.2 eV, it fell short of all 14 measured coefficients, typically by a third."}}, "run_times": {"this_property": ["r²SCAN+SOC single point with band energies, 3 runs (11 atoms, 100 k-points): from 12 s (bands at 23 k-points) to 19 s (bands at 60 k-points) on 16 vCPUs (AMD EPYC), summing to 50 s.", "r²SCAN+SOC single point with band energies (11 atoms, 100 k-points, bands at 8 k-points): 27 s on 4 vCPUs (AMD EPYC).", "Gaussian-process model of a hybrid's correction to the bands, 4 runs: 1 to 3 s each on 4 vCPUs (AMD EPYC), summing to 7 s.", "HSE06+SOC single point with band energies, 3 runs (11 atoms, 28 k-points, light settings): from 1.8 min (bands at 19 k-points) to 2.4 min (bands at 24 k-points) on 16 vCPUs (AMD EPYC), summing to 6.2 min.", "BoltzTraP2, band interpolation and Boltzmann transport (11 atoms, 18 bands, 99 irreducible k-points): 8 s on 4 vCPUs (AMD EPYC).", "BoltzTraP2, band interpolation and search for valleys (11 atoms, 18 bands, 99 irreducible k-points): 2 s on 4 vCPUs (AMD EPYC).", "Together these used 1.9 vCPU-hours."]}}